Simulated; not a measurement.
{"formula": "CoMn2O4", "space_group": "P4_1", "property": "refractive index and optical absorption", "method": {"name": "r²SCAN+U by independent particles, moved to HSE06's gap, without excitons, local fields, phonons or spin–orbit coupling", "program": "dft", "known_error": "We have no test on magnets, and in our tests on 54 other crystals with direct gaps over 1.2 eV, it missed the refractive index measured below the gap by 3% on average."}, "notes": ["In a magnet one shift for all transitions is crude, and those within an ion's own shell, which colour many such crystals, are missing.", "The onsets share the error of HSE06's gap. In our tests on 44 magnetic insulators of 3d metals, HSE06 missed the measured gap, mostly an edge of absorption, by 0.7 eV on average, and was usually too wide.", "Coordinates of k are in the reciprocal axes of the conventional cell.", "The remaining notes are on the crystal's structure and ground state.", "In our tests on oxides, the gap in r²SCAN with a U missed measured ones by 0.5 eV on average, and was about as often too wide as too narrow.", "r²SCAN+U can choose the wrong magnetic order, or give one to a crystal that really has none.", "With a U, an order of the d orbitals can distort a crystal far more than it really does."], "caution": "The crystal's structure or ground state is in some doubt; see the notes after the results.", "structure": {"cell": {"a": 6.021, "c": 8.32}, "sites": [["Co", "4a", 0.0009, 0.2503, 0], ["Mn", "4a", 0.2467, 0.7515, 0.1237], ["Mn", "4a", 0.2537, 0.4986, 0.7485], ["O", "4a", 0.0353, 0.7253, 0.7469], ["O", "4a", 0.0399, 0.2665, 0.7481], ["O", "4a", 0.2675, 0.4791, 0.9802], ["O", "4a", 0.2694, 0.5175, 0.5181]], "relaxed_in": "r²SCAN+U (U = 2.3 eV on Co and 1.7 eV on Mn)", "starting_structure": "a calculated one from the Open Quantum Materials Database"}, "values": {"refractive_index_at_long_wavelengths": 2.52, "electronic_permittivity": 6.33, "refractive_index_at_589_nm": 3.23, "refractive_index_at_589_nm_by_polarisation": {"across c": 3.22, "along c": 3.24}, "birefringence_at_long_wavelengths": 0.056, "birefringence_at_589_nm": 0.016, "abbe_number": null, "onset_of_direct_absorption_at_1_per_μm_eV": 1.89, "onset_above_band_gap_eV": 0.13, "onset_of_direct_absorption_at_10_per_μm_eV": 2.12, "direct_absorption_at_589_nm_per_μm": 9.0, "efficiency_of_an_ideal_solar_cell_0.5_μm_thick_by_direct_absorption_percent": 23.0}, "ground_state": {"method": "r²SCAN+U", "program": "dft", "energy_above_hull_meV_per_atom": 32, "magnetic_order": "ferrimagnetic"}, "notes_on_the_results": {"notes": ["Every transition is moved up by 0.75 eV, which makes the least direct gap 1.89 eV, as in HSE06. The band gap in HSE06 is 1.77 eV, and without phonons nothing is absorbed between the two.", "The transition across r²SCAN+U's least direct gap, at a point near k = (0.5, 0.5, 0.25), is weak: its Kane energy 2|p|²/m is 0.27 eV, as a mean over polarisations (0.40 across c and 0.00 along c). The first transition at that point whose mean Kane energy is 1 eV or more lies 2.52 eV higher.", "The polarisations' onsets lie close together: their spread, from where one reaches 1 per μm to where all do, is 0.03 eV.", "Up to 9 eV, the mean ε₂, smoothed by 0.1 eV, has peaks of 6.0 at 2.8 eV, 3.7 at 4.0 eV, 4.2 at 5.3 eV and 4.5 at 7.1 eV.", "Light of 589 nm lies above the direct gap, so the index there is the real part of a complex one, which we haven't tested and which can change fast with the wavelength. The mean index doesn't rise from 656 nm to 486, where it is 3.14 and 3.01, so it has no Abbe number.", "Sunlight (AM1.5G) offers 20.6 mA/cm² above the band gap of 1.77 eV, of which a film 500 nm thick on a mirror, with no reflection at its front, absorbs 17.1 by direct transitions. With only the radiative loss of a perfect absorber with that gap, a film's efficiency would be 23.0%.", "The remaining notes are on the crystal's structure and ground state.", "The crystal's structure is within 0.1 Å of space group P4_122.", "The crystal's relaxation began in space group P4_122 with 28 atoms in the primitive cell, and didn't keep that symmetry.", "The crystal lies 32 meV per atom above another structure of this formula, one from the Materials Project in space group I4_1/amd."]}, "run_times": {"this_property": ["HSE06 single point with band energies (28 atoms, 32 k-points, bands at 4 k-points, spin-polarised): 4.0 min on 16 vCPUs (Intel Xeon).", "r²SCAN+U single point with independent-particle optics (28 atoms, 144 k-points, 36-point k-mesh for the optics, 284 bands, k·p interpolation between the k-points, spin-polarised): 2.8 min on 16 vCPUs (Intel Xeon).", "r²SCAN+U single point with independent-particle optics (28 atoms, 144 k-points, 1 k-point for the optics, 95 empty bands, spin-polarised): 5.0 min on 16 vCPUs (Intel Xeon).", "Together these used 3.1 vCPU-hours."]}}